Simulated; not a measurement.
{"formula": "TaWCo6", "space_group": "P-6m2", "property": "orbital make-up of the electronic states", "method": {"name": "r²SCAN, with Löwdin's projections of the states", "program": "our DFT code", "known_error": "In our tests on 61 crystals, our DFT code and VASP agreed within 0.05 eV on a centre and 1 point on a share nine times in ten, but another choice of orbitals often changes a share by 10 to 60% of itself, and typically moves a centre by 0.1 eV, or by 0.3 for an early metal's d and 0.7 for a metal's p."}, "notes": ["Our DFT code projects the states on free atoms' orbitals, made orthogonal by Löwdin's method, and our own script averages over energy, so counts and shares are approximate.", "A shell's centre is the mean energy of the middle 80% of its filled states, over all its element's atoms, and its marks are the means around their 10% and 90% points. Its count includes its share of the bonds, so a formally empty shell has one too.", "Energies are from the Fermi level, and states are counted down to −12 eV, or −17 for Ta 5d and W 5d. A shell may have gaps between its marks, so its centre is a mean and needn't be a level. Weight in a distant band can pull a mark far out, and the centre too.", "Densities of states are of both spins, and are converged to about 5%, except beside narrow peaks and in dips. Those at the Fermi level are averaged over about 0.1 eV, so beside a steep edge they take in its tail.", "The rest of the states lies in shells that aren't named, such as most elements' outer s, or in no orbital, as between the atoms. Most metals' empty p shells aren't projected on, so their neighbours' counts and shares take in part of that weight.", "These states are calculated without spin–orbit coupling, which would split Ta 5d and W 5d.", "The remaining notes are on the crystal's structure and ground state.", "r²SCAN puts the magnetic metals Cr, Fe and Co too low in energy beside many of their compounds, so one that has been made can seem unstable, most of all where that element is among its competing phases.", "r²SCAN can give a metal moments that are too large, or that the real one lacks, and can choose the wrong order."], "caution": "The crystal's structure or ground state is in some doubt; see the notes after the results.", "structure": {"cell": {"a": 5.099, "c": 4.169}, "sites": [["Ta", "1a", 0, 0, 0], ["W", "1d", "1/3", "2/3", 0.5], ["Co", "3j", 0.5039, 0.4961, 0], ["Co", "3k", 0.8262, 0.1738, 0.5]], "relaxed_in": "r²SCAN", "starting_structure": "a calculated one, made by putting other elements into a structure from the Materials Project or the Crystallography Open Database and relaxing it with the learned potential PET-OMat"}, "values": {"filled_shells": {"Ta 5d": {"electrons_per_atom": 4.2, "centre_eV": -3.16, "lower_mark_eV": -5.3, "upper_mark_eV": -0.8}, "W 5d": {"electrons_per_atom": 5.1, "centre_eV": -3.32, "lower_mark_eV": -5.3, "upper_mark_eV": -0.9}, "Co 3d": {"electrons_per_atom": 7.8, "centre_eV": -2.2, "lower_mark_eV": -4.3, "upper_mark_eV": -0.6}}, "states_at_the_fermi_level_per_eV_per_atom": 0.53, "mean_states_per_eV_per_atom_in_ranges_from_the_fermi_level": {"−1.5 to 0 eV": 1.56, "−0.3 to 0 eV": 0.65, "0 to 0.3 eV": 0.62, "0 to 1.5 eV": 0.72}, "shares_at_the_fermi_level_percent": {"Co 3d": 73, "W 5d": 9, "Ta 5d": 6, "the rest": 13}, "states_at_the_fermi_level_per_eV_per_atom_of_its_element": {"Ta 5d": 0.24, "W 5d": 0.37, "Co 3d": 0.52}}, "ground_state": {"method": "r²SCAN", "program": "our DFT code", "energy_above_hull_meV_per_atom": 56, "magnetic_order": "antiferromagnetic", "kind_of_order_is_decided_in_this_method": false}, "notes_on_the_results": {"notes": ["Within 1.5 eV of the Fermi level the density of states, per eV and atom and averaged over about 0.1 eV, is highest (2.00) at −0.75 eV. Within 1.5 eV of the Fermi level it is lowest (0.36) at +0.40 eV.", "The remaining notes are on the crystal's structure and ground state.", "The magnetic order is undecided, since the lowest states are too close to rank with confidence.", "In its magnetic order, a distortion shifts atoms by up to 0.03 Å, which is averaged out in the structure that is given."]}, "run_times": {"this_property": ["Our DFT code, r²SCAN single point with density of states (16 atoms, 252 k-points, 1,664-point k-mesh for the density of states, spin-polarised): 2.6 min on 16 vCPUs (AMD EPYC)."]}}